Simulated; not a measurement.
{"title": "The resistivity that dilute Ca adds to Al", "method": "Plane-wave PAW DFT in our DFT code, at 570 eV with a Fermi–Dirac smearing of 0.1 eV. In a small cell of 64 sites, r²SCAN relaxed each defect from one or more shaken starts with no symmetry, and the lowest end was searched for lower electronic and magnetic states in each functional but LAK, which is run without spin, and only where r²SCAN finds no moment. A moment that gains under 0.01 eV is dropped. That form, and up to two within 0.2 eV of it, were then relaxed with their symmetry held in a large cell of 216 sites at the crystal's own lattice, which chose between them. The resistivity is that of a lone defect in the infinite metal, to all orders in the large cell's self-consistent potential (on 4×4×4 k-points), and is averaged over its equivalent sites and orientations. One at.% is one defect for each 100 of the crystal's atoms. PBEsol, RPBE and LAK take the same structure, scaled to their own volume of the crystal. It's the cold, dilute limit, with no phonons, clusters or Kondo effect, and with no spin–orbit coupling unless that is named.", "our tests": "In our r²SCAN tests on about ten symmetric defects in six good metals, a denser mesh or a smearing of 0.04 eV changed the resistivity by at most 2%, and a cell of half the size by at most 4% (or 5% for one very weak scatterer). On 28 impurities' places, about twice as many fresh starts of the same kinds found nothing lower by more than about 0.01 eV, but other kinds of start often did. The functionals' spread is no bound on the error. Where H, B, C, N, O, F, P, S, Cl or Ar stands for a host atom, it was also searched from farther off that site. That found a lower form or pair at about one site in five, as their records say. Other guests had that search only in a few roomy hosts. About 600 of the searched sites also had a wider search in VASP, which led to a still lower form or pair at about 4% of them, so some of the rest probably have one too.", "lab check": "This method passed its lab check on elemental metals. The main method differed from the measured residual resistivities of 67 solutes and vacancies, in 12 elemental metals, by 30% on average, where our limit for passing is 35%. The 6 vacancies were off by a factor of 1.6 on average (5 too high), and the 12 solutes in cobalt by a factor of 1.6 on average (11 too low). The worst was a magnetic solute, too low by a factor of 4.9 in r²SCAN, but within a quarter in three other functionals. The main method differed from 6 less certain values, among them Ru's only two, by a factor of 2.3 on average. We found no measurement for Rh, Ir or a compound.", "host": {"formula": "Al", "structure": "fcc", "space group": "Fm-3m (225)", "a, b and c in r²SCAN, Å": [3.995, 3.995, 3.995]}, "defects": [{"defect": "Ca on the Al site", "the added resistivity in the dilute limit, in µΩ·cm per at.%, as a mean over directions": {"r²SCAN": 2.99, "PBEsol": 2.81, "RPBE": 2.68, "LAK": 3.01}, "the methods' range, as % of their mean": 11, "that resistivity from the small cell, in r²SCAN": {"relaxed": 2.96, "with the host's atoms left on their sites": 2.98}, "the relaxed defect, in r²SCAN": {"nearest atoms' distances from it, Å (and those of their sites in the perfect crystal)": ["12 Al at 2.93 (2.83)"], "largest move of a host atom, Å": 0.11, "swelling of the crystal at a fixed number of sites, Å³, from the stress": 18.4}, "search": {"starts": 1}}], "series": ["The resistivity of Ca in place of an atom in conductors for wiring", "The resistivity of foreign atoms on the Al site of Al"], "structures, in r²SCAN": {"crystal": {"primitive vectors, Å": [[0.0, 1.9977, 1.9977], [1.9977, 0.0, 1.9977], [1.9977, 1.9977, 0.0]], "atoms, Å": ["Al 0 0 0"], "supercell, in primitive vectors": [[6, 0, 0], [0, 6, 0], [0, 0, 6]]}, "Ca on the Al site": {"place in the crystal, Å": [0.0, 0.0, 0.0], "nearest atoms, from there": ["Ca 0 0 0", "Al 2.075 2.075 0", "Al -2.075 -2.075 0", "Al 2.075 0 2.075", "Al 0 -2.075 2.075", "Al -2.075 0 -2.075", "Al 0 2.075 -2.075", "Al 0 2.075 2.075", "Al -2.075 0 2.075", "Al -2.075 2.075 0", "Al 0 -2.075 -2.075", "Al 2.075 0 -2.075", "Al 2.075 -2.075 0", "Al 0 0 3.986", "Al 0 3.986 0", "Al -3.986 0 0", "Al 3.986 0 0", "Al 0 -3.986 0", "Al 0 0 -3.986"]}}, "run_times": ["r²SCAN relaxation of the perfect crystal in our DFT code (1 atoms): 3 s on 8 vCPUs (AMD EPYC).", "r²SCAN relaxations from several starts, without symmetry, in our DFT code (64 atoms): 79 s on 16 vCPUs (AMD EPYC).", "r²SCAN search for lower electronic states in our DFT code (64 atoms): 55 s on 16 vCPUs (Intel Xeon).", "PBEsol stresses of the perfect crystal, for its volume, in our DFT code (1 atoms): 5 s on 8 vCPUs (AMD EPYC).", "PBEsol search for lower electronic states in our DFT code (64 atoms): 24 s on 16 vCPUs (AMD EPYC 9R45).", "RPBE stresses of the perfect crystal, for its volume, in our DFT code (1 atoms): 6 s on 8 vCPUs (AMD EPYC).", "RPBE search for lower electronic states in our DFT code (64 atoms): 89 s on 16 vCPUs (Intel Xeon).", "r²SCAN relaxation in our DFT code (216 atoms): 36 s on 16 vCPUs (AMD EPYC 9R45).", "r²SCAN residual resistivity in our DFT code, 3 runs (64 to 216 atoms): 42 to 288 s each on 16 vCPUs (AMD EPYC 9755, Intel Xeon).", "PBEsol residual resistivity in our DFT code (216 atoms): 349 s on 16 vCPUs (AMD EPYC 9755).", "RPBE residual resistivity in our DFT code (216 atoms): 250 s on 16 vCPUs (Intel Xeon 6975P-C).", "LAK stresses of the perfect crystal, for its volume, in our DFT code (1 atoms): 6 s on 8 vCPUs (AMD EPYC).", "LAK residual resistivity in our DFT code (216 atoms): 398 s on 16 vCPUs (AMD EPYC 9755).", "r²SCAN single point on the perfect supercell in our DFT code, 2 runs (64 to 216 atoms): 6 to 13 s each on 16 vCPUs (AMD EPYC).", "PBEsol single point on the perfect supercell in our DFT code (216 atoms): 13 s on 16 vCPUs (AMD EPYC).", "RPBE single point on the perfect supercell in our DFT code (216 atoms): 14 s on 16 vCPUs (AMD EPYC).", "r²SCAN stresses of the perfect crystal, for its volume, in our DFT code (1 atoms): 4 s on 8 vCPUs (AMD EPYC)."]}